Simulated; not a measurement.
{"formula": "TiNb2C2", "space_group": "C2/c", "property": "vacancy", "of": {"defect": "C vacancy", "charge": 0}, "method": {"name": "r²SCAN supercell, relaxed in a fixed cell", "program": "dft", "known_error": "In 25 pure metals the vacancy's energy was 0.3 eV from the measured one on average and up to 1.1 eV off; no alloy or metallic compound was checked, and of magnetic compounds only two oxides, whose O vacancies were 0.3 and 0.9 eV too high."}, "notes": ["It is in a supercell of 60 atoms that repeats every 9.4 Å.", "In the compound the chemical potential of C is at most its element's, and wherever it is lower, the vacancy costs less by as much."], "structure": {"cell": {"a": 5.373, "b": 9.43, "c": 5.378, "beta": 109.03}, "sites": [["Ti", "4e", 0, 0.0684, 0.25], ["Nb", "4e", 0, 0.4308, 0.25], ["Nb", "4e", 0, 0.7517, 0.25], ["C", "8f", 0.2457, 0.0829, 0.0015]], "relaxed_in": "r²SCAN", "starting_structure": "a calculated one from the Alexandria database"}, "values": {"formation_energy_with_its_atom_put_in_its_element_eV": 2.27, "the_same_with_no_atom_moved_eV": 2.5, "element_as": "graphite (space group P6_3/mmc)", "change_of_net_moment_muB": 0.0}, "ground_state": {"method": "r²SCAN", "program": "dft", "energy_above_hull_meV_per_atom": 53, "magnetic_order": "none"}, "notes_on_the_results": {"notes": ["Relaxing moves the nearest atoms: 2 Ti by 0.03 to 0.14 Å outwards; 4 Nb by between 0.05 Å inwards and 0.10 Å outwards.", "A learned potential (PET-OMat) gave DFT its first guess, and found no other low minimum by pushing the atoms around this vacancy."]}, "run_times": {"this_property": ["The learned potential PET-OMat, relaxations of a supercell with a vacancy (59 atoms, 1 defect position): 22 s on 16 vCPUs (AMD EPYC).", "r²SCAN relaxation in a fixed cell, 2 runs (24 k-points): 56 s (60 atoms, 4 steps) and 58 s (59 atoms, 5 steps) on 16 vCPUs (Intel Xeon).", "r²SCAN single point, 4 runs (59 atoms): from 40 s (24 k-points) to 4.4 min (180 k-points) on 16 vCPUs (Intel Xeon), summing to 9.3 min.", "r²SCAN single point, 2 runs (10 atoms): 22 s (144 k-points) and 42 s (1,080 k-points) on 4 vCPUs (Intel Xeon).", "Together these used 3.2 vCPU-hours.", "Its runs, timed or not, include those on the perfect crystal, but not any shared ones behind its element's energy."]}}